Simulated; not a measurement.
{"material": "amorphous SiO₂/largely crystalline HfO₂ with an oxide layer of Ca", "family": "dipole layers between amorphous silica and largely crystalline hafnia", "design": {"dopant": "Ca", "codopant": null, "share": 50}, "added_cations_1e14_per_cm2": {"Ca": 7.26}, "method": "Learned potentials made this structure. NEP89 quenched the two films, and PET-MAD relaxed them, and then, with every mass set to 25 u, melted the middle of the stack at 5000 K, held it at 3200 K for 4.5 ps, cooled it to 1400 K in 9 ps and then to 100 K, and relaxed it. r²SCAN at 500 eV (PAW, Γ point, dipole correction) then relaxed it for up to 12 steps, towards 0.12 eV/Å. Atoms tagged 0 stayed where the potentials put them, and those tagged 2 moved as one body. The undoped stacks' and crystalline oxides' values were calculated beforehand in the DFT code, with the same PAW files. A threshold shift is the vacuum step of a blank, which is the same stack with a layer of HfO₂, less this stack's.", "check_against_measurements": "This method missed its check: for six elements, differences between mean shifts were 0.32 V off, where 0.25 was allowed and predicting no change gives 0.44. That supports a large change's direction, and not its size. The other quantities are unchecked. No measured shift was compared for Ca.", "limits": "There is no silicon channel, gate metal or fixed charge, and the layer was put at the interface by hand. The potentials have no explicit long-range electrostatics. PET-MAD's energies favour large dipoles more than r²SCAN's do, so it probably exaggerates differences between layers. The slab's free faces can set its gap. The melt's height is fixed by an assumed volume for each oxide, which the added thickness mostly repeats.", "note": "This is one small glass. Its step scatters from glass to glass by 0.6 to 1.2 V, depending on the layer, so only the mean of many is a prediction. A state's shares are as the DFT code divides it among the atoms, and another division would give other shares.", "zero_of_the_shifts": "The blank only adds HfO₂ to HfO₂, which should shift nothing, yet its vacuum step lies 0.26 ± 0.05 V from that of the stack with no layer, for an unknown cause. So the zero of these shifts is unsure by about that much, and those from the blank were mostly more negative than the measured ones.", "threshold_shift_of_all_cells_V": {"mean": -0.842, "standard_error": 0.079, "cells": 128, "mean_from_the_stack_with_no_layer": -0.578}, "r2SCAN": {"vacuum_step_hafnia_less_silica_eV": -2.681, "slab_gap_eV": 3.19, "highest_filled_state_shares": {"Si": 0.04, "O": 0.94, "Hf": 0.0, "Ca": 0.03}, "lowest_empty_state_shares": {"Si": 0.0, "O": 0.39, "Hf": 0.61, "Ca": 0.0}, "threshold_shift_V": 0.659, "largest_force_left_eV_per_angstrom": 0.083, "dopants": {"Ca": {"effective_coordination_number": 4.52, "oxygen_bond_angstrom": 2.35, "share_of_its_oxygens_on_Si": 0.58, "share_of_its_oxygens_on_Hf": 0.5}}, "Si_O_Si_bridges": 42, "oxygens_on_one_Si": 12, "O_O_bonds": 0}, "structure_from_the_learned_potentials": {"cell_angstrom": [10.5, 10.5, 29.0], "elements": "Si O Si O Si O Si Si O O O Si O Si O O O Si O O O O Si O Si O O O O Si O O O O O O Si Si Si Si Si O O O O O Si O O O O O O O O O Si O O O Si Si O O O Si O Si O O Si Si O O Hf Hf O O Hf O Hf O O O O Hf Hf O Hf O Hf O O Hf O O O O O Hf O Hf O O O O Hf O O O O Hf O O Hf O O Hf Hf O O Hf O Hf Hf O Hf O O O Hf O O O Hf O O O O O O Hf Hf O Ca O Ca Ca O O Ca O O Ca O Ca O Ca Ca O", "tags": "0101000011111101111111011001100100101110100001111000001000010100110100101212211221211221122211122111212111112212111122111222121212212212221212221111111111111111", "positions_angstrom": [[3.743, 9.258, 7.455], [4.13, 1.465, 10.911], [0.996, 9.025, 6.613], [2.578, 0.968, 12.85], [5.669, 6.847, 7.621], [3.729, 0.395, 7.668], [1.188, 6.043, 6.294], [9.689, 3.949, 6.063], [7.696, 10.466, 12.154], [1.438, 7.638, 13.253], [7.848, 2.771, 12.596], [8.725, 0.857, 9.421], [1.46, 7.77, 10.511], [1.449, 4.17, 10.964], [6.398, 7.084, 9.046], [8.589, 4.941, 14.008], [4.489, 6.243, 12.379], [7.662, 4.375, 12.822], [0.176, 4.373, 10.013], [9.163, 1.604, 10.79], [6.108, 4.497, 13.33], [2.667, 3.578, 10.077], [3.985, 4.706, 6.415], [9.652, 1.115, 13.532], [2.348, 2.622, 13.159], [5.349, 4.508, 5.49], [6.988, 3.467, 7.323], [8.653, 9.779, 9.772], [4.112, 9.431, 11.984], [10.188, 5.199, 8.728], [9.614, 4.097, 7.69], [1.163, 3.065, 12.124], [8.946, 6.193, 9.013], [3.477, 3.138, 6.654], [9.936, 6.537, 11.528], [4.702, 2.614, 8.735], [4.78, 4.657, 12.412], [8.547, 9.278, 11.325], [4.153, 2.924, 10.191], [4.295, 1.884, 7.351], [6.62, 2.794, 16.249], [2.595, 9.152, 6.306], [4.532, 5.652, 7.666], [8.241, 4.316, 5.357], [0.747, 9.041, 8.224], [5.081, 4.018, 10.93], [0.966, 6.979, 11.844], [7.742, 7.829, 11.171], [9.951, 9.143, 12.026], [8.18, 1.117, 6.319], [0.695, 7.567, 5.947], [9.844, 1.242, 8.328], [0.072, 10.287, 6.125], [0.232, 5.026, 5.476], [2.059, 10.302, 10.469], [2.716, 5.594, 5.89], [6.854, 4.629, 6.172], [5.634, 1.477, 6.539], [7.288, 1.22, 8.73], [3.645, 3.596, 12.981], [9.772, 1.103, 6.677], [8.606, 1.374, 12.318], [5.046, 8.304, 7.118], [3.22, 8.6, 8.848], [7.772, 5.186, 11.377], [8.55, 6.434, 10.672], [6.85, 6.189, 6.682], [1.764, 8.978, 9.527], [0.929, 5.877, 7.905], [10.278, 2.436, 5.879], [3.291, 0.225, 11.509], [7.044, 1.832, 7.234], [6.393, 6.765, 18.215], [2.928, 3.071, 21.63], [5.377, 1.163, 18.317], [1.679, 6.563, 23.216], [5.782, 4.818, 23.64], [10.165, 8.46, 15.976], [2.767, 10.16, 19.485], [0.533, 4.814, 23.643], [1.68, 3.065, 23.216], [4.179, 3.078, 18.079], [8.177, 3.065, 21.631], [6.285, 9.77, 18.295], [3.36, 8.153, 15.872], [9.591, 8.313, 22.112], [6.929, 3.066, 23.217], [5.38, 1.713, 16.189], [2.727, 3.096, 19.501], [0.535, 8.314, 23.637], [4.342, 8.317, 22.112], [5.456, 10.067, 21.827], [4.116, 4.874, 19.97], [5.357, 4.86, 18.191], [6.208, 4.414, 16.313], [0.535, 1.316, 23.639], [8.176, 6.568, 21.63], [9.323, 1.27, 19.976], [3.952, 6.323, 17.796], [4.888, 8.189, 17.137], [2.976, 4.819, 23.589], [7.953, 6.376, 19.474], [0.205, 6.562, 21.827], [6.779, 1.321, 19.879], [6.028, 7.872, 15.614], [3.686, 8.314, 19.845], [7.896, 10.177, 19.511], [8.902, 8.287, 19.782], [0.207, 3.066, 21.826], [2.926, 10.065, 21.629], [0.41, 1.015, 16.306], [9.592, 4.814, 22.113], [1.62, 1.372, 19.71], [9.314, 4.826, 19.963], [0.168, 1.314, 18.214], [9.058, 10.25, 17.886], [8.226, 1.319, 23.588], [1.678, 10.064, 23.214], [10.187, 8.341, 17.91], [4.116, 1.274, 19.979], [1.168, 6.94, 18.276], [9.592, 1.316, 22.113], [5.784, 1.316, 23.642], [6.928, 6.566, 23.215], [8.066, 2.992, 19.529], [2.977, 8.316, 23.587], [2.784, 6.475, 19.456], [2.976, 1.317, 23.582], [6.801, 4.647, 19.598], [8.223, 4.817, 23.585], [4.342, 4.817, 22.113], [1.593, 4.803, 19.628], [8.227, 8.316, 23.589], [8.176, 10.067, 21.631], [0.177, 4.781, 18.076], [5.456, 3.066, 21.828], [2.927, 6.566, 21.63], [5.785, 8.318, 23.639], [6.836, 2.657, 17.906], [0.203, 10.065, 21.827], [9.1, 6.396, 17.833], [4.344, 1.316, 22.111], [6.93, 10.066, 23.218], [5.456, 6.568, 21.825], [7.669, 6.196, 15.743], [1.836, 2.747, 14.639], [10.054, 3.229, 14.897], [8.904, 0.197, 15.605], [9.469, 3.064, 18.061], [3.789, 10.393, 17.75], [0.76, 9.938, 13.454], [1.489, 3.012, 17.849], [7.955, 2.326, 15.538], [1.383, 6.944, 15.479], [1.029, 9.691, 18.613], [2.887, 1.891, 16.311], [0.371, 5.043, 16.176], [5.166, 7.677, 10.674], [4.315, 7.981, 13.862], [1.787, 5.549, 11.725]]}, "structure_after_r2SCAN": {"cell_angstrom": [10.5, 10.5, 29.0], "elements": "Si O Si O Si O Si Si O O O Si O Si O O O Si O O O O Si O Si O O O O Si O O O O O O Si Si Si Si Si O O O O O Si O O O O O O O O O Si O O O Si Si O O O Si O Si O O Si Si O O Hf Hf O O Hf O Hf O O O O Hf Hf O Hf O Hf O O Hf O O O O O Hf O Hf O O O O Hf O O O O Hf O O Hf O O Hf Hf O O Hf O Hf Hf O Hf O O O Hf O O O Hf O O O O O O Hf Hf O Ca O Ca Ca O O Ca O O Ca O Ca O Ca Ca O", "tags": "0101000011111101111111011001100100101110100001111000001000010100110100101212211221211221122211122111212111112212111122111222121212212212221212221111111111111111", "positions_angstrom": [[3.743, 9.258, 7.455], [3.981, 1.446, 10.906], [0.996, 9.025, 6.613], [2.459, 0.906, 12.878], [5.669, 6.847, 7.621], [3.729, 0.395, 7.668], [1.188, 6.043, 6.294], [9.689, 3.949, 6.063], [7.481, 10.379, 12.005], [1.309, 7.607, 13.194], [7.443, 2.651, 12.337], [8.716, 0.804, 9.381], [1.38, 7.719, 10.468], [1.401, 4.126, 10.909], [6.398, 7.084, 9.046], [8.432, 4.64, 13.863], [4.301, 6.2, 12.297], [7.475, 4.242, 12.644], [0.113, 4.339, 10.001], [9.087, 1.537, 10.771], [5.982, 4.565, 13.301], [2.635, 3.615, 9.998], [3.985, 4.706, 6.415], [9.314, 1.079, 13.448], [2.192, 2.569, 13.133], [5.349, 4.508, 5.49], [6.988, 3.467, 7.323], [8.645, 9.718, 9.716], [3.97, 9.381, 11.944], [10.188, 5.199, 8.728], [9.614, 4.097, 7.69], [1.116, 2.952, 11.983], [8.946, 6.193, 9.013], [3.477, 3.138, 6.654], [9.824, 6.495, 11.527], [4.702, 2.614, 8.735], [4.602, 4.63, 12.412], [8.438, 9.224, 11.258], [4.082, 2.891, 10.167], [4.295, 1.884, 7.351], [5.907, 2.323, 15.989], [2.595, 9.152, 6.306], [4.532, 5.652, 7.666], [8.241, 4.316, 5.357], [0.747, 9.041, 8.224], [4.992, 3.935, 10.992], [0.861, 6.926, 11.788], [7.656, 7.773, 11.145], [9.783, 9.123, 12.067], [8.18, 1.117, 6.319], [0.695, 7.567, 5.947], [9.844, 1.242, 8.328], [0.072, 10.287, 6.125], [0.232, 5.026, 5.476], [1.946, 10.273, 10.463], [2.716, 5.594, 5.89], [6.854, 4.629, 6.172], [5.634, 1.477, 6.539], [7.288, 1.22, 8.73], [3.485, 3.581, 13.056], [9.772, 1.103, 6.677], [8.329, 1.31, 12.191], [5.046, 8.304, 7.118], [3.22, 8.6, 8.848], [7.657, 5.128, 11.271], [8.461, 6.392, 10.621], [6.85, 6.189, 6.682], [1.743, 8.944, 9.518], [0.929, 5.877, 7.905], [10.278, 2.436, 5.879], [3.161, 0.192, 11.51], [7.044, 1.832, 7.234], [5.528, 6.412, 18.096], [2.051, 2.677, 21.371], [4.595, 0.793, 18.105], [0.802, 6.168, 22.957], [4.906, 4.423, 23.381], [9.532, 8.124, 15.733], [1.937, 9.785, 19.232], [-0.344, 4.419, 23.383], [0.803, 2.671, 22.957], [3.457, 2.684, 17.855], [7.3, 2.67, 21.371], [5.473, 9.374, 18.053], [2.735, 7.962, 15.74], [8.714, 7.919, 21.853], [6.052, 2.671, 22.958], [4.623, 1.292, 15.94], [1.94, 2.707, 19.242], [-0.342, 7.919, 23.377], [3.465, 7.923, 21.853], [4.58, 9.672, 21.567], [3.312, 4.494, 19.707], [4.517, 4.506, 17.912], [5.488, 3.946, 16.143], [-0.342, 0.921, 23.38], [7.3, 6.174, 21.37], [8.521, 0.871, 19.69], [3.121, 5.95, 17.513], [4.254, 7.83, 16.972], [2.099, 4.424, 23.329], [7.146, 5.98, 19.211], [-0.672, 6.167, 21.567], [5.964, 0.919, 19.672], [5.394, 7.466, 15.465], [2.884, 7.944, 19.608], [7.112, 9.804, 19.229], [8.063, 7.911, 19.527], [-0.67, 2.671, 21.567], [2.049, 9.67, 21.369], [-0.19, 0.633, 16.023], [8.715, 4.419, 21.854], [0.793, 1.002, 19.478], [8.488, 4.435, 19.721], [-0.587, 0.933, 17.941], [8.255, 9.886, 17.561], [7.35, 0.924, 23.329], [0.801, 9.669, 22.954], [9.376, 7.978, 17.631], [3.287, 0.906, 19.752], [0.344, 6.624, 18.146], [8.715, 0.922, 21.853], [4.907, 0.921, 23.382], [6.051, 6.172, 22.956], [7.294, 2.592, 19.241], [2.1, 7.921, 23.328], [1.992, 6.114, 19.199], [2.099, 0.923, 23.322], [6.014, 4.205, 19.227], [7.346, 4.422, 23.326], [3.465, 4.422, 21.854], [0.81, 4.424, 19.392], [7.35, 7.922, 23.329], [7.299, 9.673, 21.372], [-0.583, 4.458, 17.878], [4.579, 2.672, 21.568], [2.05, 6.172, 21.37], [4.908, 7.924, 23.38], [6.213, 2.045, 17.602], [-0.674, 9.67, 21.567], [8.29, 6.014, 17.565], [3.467, 0.921, 21.851], [6.053, 9.672, 22.958], [4.579, 6.173, 21.566], [6.92, 5.688, 15.322], [1.479, 2.661, 14.536], [9.666, 2.93, 14.857], [8.271, -0.14, 15.232], [8.733, 2.715, 17.782], [2.958, 10.117, 17.549], [0.511, 9.974, 13.519], [0.74, 2.615, 17.602], [7.221, 1.919, 15.199], [0.833, 6.695, 15.32], [0.199, 9.346, 18.357], [2.211, 1.45, 16.13], [-0.15, 4.784, 16.061], [5.147, 7.682, 10.677], [3.702, 7.855, 13.719], [1.676, 5.492, 11.725]]}, "run_times": ["melt and quench of 2 cells with the learned potential PET-MAD, 64 runs (160 atoms): 2,224 to 5,007 s each on 4 vCPUs (AMD EPYC, Intel Xeon).", "r²SCAN relaxation, 128 runs (160 atoms): 94 to 841 s each on 16 vCPUs (AMD EPYC, Intel Xeon).", "HSE06 single point, 4 runs (160 atoms): 440 to 697 s each on 16 vCPUs (AMD EPYC, Intel Xeon)."]}